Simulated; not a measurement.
{"formula": "Pd3Au2Ga", "space_group": "Cmmm", "property": "orbital make-up of the electronic states", "method": {"name": "r²SCAN, with Löwdin's projections of the states", "program": "our DFT code", "known_error": "In our tests on 61 crystals, our DFT code and VASP agreed within 0.05 eV on a centre and 1 point on a share nine times in ten, but another choice of orbitals often changes a share by 10 to 60% of itself, and typically moves a centre by 0.1 eV, or by 0.3 for an early metal's d and 0.7 for a metal's p."}, "notes": ["Our DFT code projects the states on free atoms' orbitals, made orthogonal by Löwdin's method, and our own script averages over energy, so counts and shares are approximate.", "A shell's centre is the mean energy of the middle 80% of its filled states, over all its element's atoms, and its marks are the means around their 10% and 90% points. Its count includes its share of the bonds, so a formally empty shell has one too.", "Energies are from the Fermi level, and states are counted down to −12 eV, or −17 for Ga 4s and Ga 4p. A shell may have gaps between its marks, so its centre is a mean and needn't be a level. Weight in a distant band can pull a mark far out, and the centre too.", "Densities of states are of both spins, and are converged to about 5%, except beside narrow peaks and in dips. Those at the Fermi level are averaged over about 0.1 eV, so beside a steep edge they take in its tail.", "The rest of the states lies in shells that aren't named, such as most elements' outer s, or in no orbital, as between the atoms. Most metals' empty p shells aren't projected on, so their neighbours' counts and shares take in part of that weight.", "These states are calculated without spin–orbit coupling, which would split Au 5d."], "structure": {"cell": {"a": 4.195, "b": 12.59, "c": 7.102}, "sites": [["Pd", "4k", 0, 0, 0.2585], ["Pd", "8n", 0, 0.3254, 0.2782], ["Au", "2b", 0.5, 0, 0], ["Au", "2c", 0.5, 0, 0.5], ["Au", "4i", 0, 0.1673, 0], ["Ga", "4j", 0, 0.1578, 0.5]], "relaxed_in": "r²SCAN", "starting_structure": "a calculated one from the Alexandria database"}, "values": {"filled_shells": {"Pd 4d": {"electrons_per_atom": 9.4, "centre_eV": -2.82, "lower_mark_eV": -5.3, "upper_mark_eV": -1.2}, "Au 5d": {"electrons_per_atom": 9.7, "centre_eV": -4.14, "lower_mark_eV": -5.8, "upper_mark_eV": -1.7}, "Ga 4s": {"electrons_per_atom": 1.2, "centre_eV": -7.21, "lower_mark_eV": -9.3, "upper_mark_eV": -1.9}, "Ga 4p": {"electrons_per_atom": 2.1, "centre_eV": -4.27, "lower_mark_eV": -7.2, "upper_mark_eV": -1.0}}, "states_at_the_fermi_level_per_eV_per_atom": 0.25, "mean_states_per_eV_per_atom_in_ranges_from_the_fermi_level": {"−1.5 to 0 eV": 0.79, "−0.3 to 0 eV": 0.24, "0 to 0.3 eV": 0.28, "0 to 1.5 eV": 0.3}, "shares_at_the_fermi_level_percent": {"Pd 4d": 38, "Ga 4p": 21, "Au 5d": 11, "Ga 4s": 3, "the rest": 26}, "states_at_the_fermi_level_per_eV_per_atom_of_its_element": {"Pd 4d": 0.19, "Au 5d": 0.087, "Ga 4s": 0.049, "Ga 4p": 0.32}}, "ground_state": {"method": "r²SCAN", "program": "our DFT code", "energy_above_hull_meV_per_atom": 14, "magnetic_order": "none"}, "notes_on_the_results": {"notes": ["Within 1.5 eV of the Fermi level the density of states, per eV and atom and averaged over about 0.1 eV, is highest (1.72) at the lower end of that range. Within 1.5 eV of the Fermi level it is lowest (0.23) at −0.10 eV."]}, "run_times": {"this_property": ["Our DFT code, r²SCAN single point with density of states (12 atoms, 405 k-points, 2,890-point k-mesh for the density of states): 54 s on 16 vCPUs (AMD EPYC)."]}}